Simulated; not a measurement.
{"formula": "Tl3TaSe4", "space_group": "I-43m", "property": "piezoelectric response", "method": {"name": "r²SCAN+rVV10, from the Berry phases and stresses of strained cells, the Born charges and the vibrations at Γ, at 0 K, with the response to a field in r²SCAN", "program": "dft", "known_error": "In our tests of r²SCAN on three crystals like wurtzite, d₃₃ was 2 to 20% from the measured one, and a soft crystal's coefficients, or those whose electrons' and atoms' parts largely cancel, can be much further off."}, "notes": ["The coefficients are the independent ones of one domain, in Voigt's notation, with x along a and y in the plane of a and b. e is for a held strain, and d for a free crystal. Both change sign in the inverted crystal.", "The values leave out spin–orbit coupling.", "The remaining notes are on the crystal's structure and ground state.", "The gap in r²SCAN+rVV10 is typically 20 to 30% too narrow, by our tests.", "With spin–orbit coupling a gap in r²SCAN+rVV10 is usually too narrow, so it needn't be nearer the real one than the gap without."], "caution": "Some of these results are doubtful; see the notes after them.", "values": {"largest_longitudinal_e_C_per_m2": 0.53, "largest_longitudinal_d_pC_per_N": null, "largest_shear_d_pC_per_N": null, "size_of_hydrostatic_d_pC_per_N": 0.0, "largest_longitudinal_g_mV_m_per_N": 328, "largest_thickness_coupling_k2_percent": 5.5, "largest_shear_thickness_coupling_k2_percent": null, "largest_clamped_film_e31f_C_per_m2": 0.87, "largest_harvesting_figure_GPa": 4.4, "e_C_per_m2": {"e14": -0.46}, "d_pC_per_N": null, "elastic_constants_GPa": {"C11": 51.4, "C12": 13.2, "C44": 3.8}}, "structure": {"cell": {"a": 7.873}, "sites": [["Tl", "6b", 0, 0.5, 0.5], ["Ta", "2a", 0, 0, 0], ["Se", "8c", 0.176, 0.176, 0.176]], "relaxed_in": "r²SCAN+rVV10", "starting_structure": "a calculated one from the Materials Project"}, "ground_state": {"method": "r²SCAN+rVV10", "program": "dft", "energy_above_hull_meV_per_atom": 0, "magnetic_order": "none"}, "notes_on_the_results": {"notes": ["Strain coefficient, for a free crystal, as calculated but too unsure to count: d₁₄ = −120 pC/N.", "The longitudinal e is largest in size along [111], at −0.53 C/m². Of that, −0.20 comes from the electrons with the atoms held, and −0.33 from the atoms' shifts, which follow the vibration at 60 cm⁻¹ (56% Tl, 24% Se and 19% Ta, by kinetic energy).", "A plate's most nearly longitudinal thickness vibration has a coupling k² of up to 5.5%, with the plate's normal along [111]. Along it, the static permittivity with the cell held is 17.6, and the stiffness against stretching is 31 GPa. A shear thickness vibration's k² is too unsure to count as a result, since a small error in the forces would change it by more than a quarter.", "In a film that its substrate holds in the plane, the transverse coefficient e₃₁,f, which is the charge on its faces for a stretch in the plane, is up to 0.87 C/m² in size, with the film's normal along (x, y, z) = (0.68, 0.68, 0.30). With that normal, e₃₁,f is +0.87 C/m² for a stretch along (x, y, z) = (−0.21, −0.21, 0.96), against +0.35 for one across that. Of the +0.87, +0.33 comes from the electrons with the atoms held, and +0.54 from the atoms' shifts, which follow the vibration at 60 cm⁻¹ (56% Tl, 24% Se and 19% Ta, by kinetic energy). The harvesting figure e₃₁,f²/ε is up to 4.4 GPa, with the normal along (x, y, z) = (0.37, 0.37, 0.85), where e₃₁,f is 0.86 C/m² in size and the film's relative permittivity is 19.1.", "The strain coefficients d are too unsure to count one by one, since together they would change by more than a quarter with C₁₁, C₂₂, … C₆₆ each 1 GPa stiffer and the vibrations stiffer by their likely error. Most of that change comes from the elastic constants. So stiffened, the largest longitudinal d would be 47.2 pC/N and the largest shear coefficient would be 81.8 pC/N. A plate's largest voltage coefficient g is less sensitive, and is 328 mV m/N in size, with the field along [111]. The crystal isn't polar, so an equal pressure on all sides gives no polarisation.", "Those oversensitive figures came out as follows: the shear k² 26.1%, the largest longitudinal d 69.1 pC/N and the largest shear coefficient 119.7 pC/N."]}, "run_times": {"this_property": ["r²SCAN+rVV10 finite-difference Γ-point phonons with their ground state (8 atoms, 4×4×4 k-mesh): 21 s on 16 vCPUs (AMD EPYC).", "r²SCAN DFPT permittivity and Born charges with their ground state (8 atoms, 4×4×4 k-mesh, further k-points of its own for the field's response): 55 s on 4 vCPUs (AMD EPYC).", "r²SCAN+rVV10 single point with Berry-phase polarisation, 3 runs (8 atoms, 4×4×4 k-mesh): 12 to 15 s each on 4 vCPUs (AMD EPYC), summing to 41 s.", "Together these used 12 vCPU-minutes."]}}